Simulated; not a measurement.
{"formula": "KMo3O9", "space_group": "C2/m", "property": "relaxed structure and ground state", "method": {"name": "vdW-DF3-opt2", "program": "VASP 6.6.1", "in_general": "The crystal is relaxed with density functional theory in VASP, a plane-wave PAW code, using vdW-DF3-opt2, a nonlocal van der Waals functional, with spin. DFT starts from a learned potential's guess (PET-MAD or PET-OMat) where that lies near the starting structure, and from the starting structure too where the guess goes far. A few collinear magnetic orders are tried wherever a moment survives, and the relaxation keeps the starting symmetry unless such an order lowers it. All this is at 0 K, for perfectly ordered crystals, without zero-point energy, spin–orbit coupling or a Hubbard U. VASP gives the energies, forces and stresses, and our own optimiser moves the atoms and the cell, with the stress corrected for the finite cutoff."}, "structure": {"cell": {"a": 14.284, "b": 7.697, "c": 6.385, "beta": 92.44}, "sites": [["K", "4i", 0.1852, 0, 0.8393], ["Mo", "4i", 0.3753, 0, 0.3604], ["Mo", "8j", 0.0614, 0.2403, 0.2677], ["O", "4g", 0, 0.2406, 0], ["O", "4i", 0.0403, 0, 0.2956], ["O", "4i", 0.2709, 0, 0.483], ["O", "4i", 0.3474, 0, 0.0973], ["O", "4i", 0.46, 0, 0.6928], ["O", "8j", 0.0841, 0.2619, 0.5889], ["O", "8j", 0.1747, 0.24, 0.1996]], "relaxed_in": "vdW-DF3-opt2", "starting_structure": "a measured one from the Crystallography Open Database", "before_relaxation": {"space_group": "C2/m", "cell": {"a": 14.299, "b": 7.737, "c": 6.394, "beta": 92.62}, "sites": [["K", "4i", 0.183, 0, 0.8351], ["Mo", "4i", 0.377, 0, 0.3594], ["Mo", "8j", 0.0601, 0.2396, 0.269], ["O", "4g", 0, 0.2415, 0], ["O", "4i", 0.0401, 0, 0.2951], ["O", "4i", 0.2739, 0, 0.4824], ["O", "4i", 0.3473, 0, 0.0967], ["O", "4i", 0.4615, 0, 0.6897], ["O", "8j", 0.0835, 0.2622, 0.5911], ["O", "8j", 0.1726, 0.2412, 0.2037]]}}, "values": {"volume_Å3_per_atom": 13.49, "density_g_per_cm3": 4.46, "formation_energy_eV_per_atom": -2.168, "band_gap_eV": 0.69, "least_direct_gap_eV": 0.73, "magnetic_order": "none"}, "measured": ["Measured at an unlisted temperature: a = 14.299 Å, b = 7.737 Å, c = 6.394 Å and β = 92.62° (Zeitschrift für Naturforschung B 32, 365, 1977; COD 7221173). The relaxed volume is 0.8% smaller. In the measured cell, the relaxed fractional coordinates put every atom within 0.05 Å of its measured place."], "notes_on_the_results": {"notes": ["Relaxed KMo₃O₉: space group C2/m, 26 atoms in the primitive cell, 13.49 Å³ per atom, 4.46 g/cm³", "Neighbours: K has 11 O at 2.63 to 3.42 Å [1 more O at 3.65 Å]. Mo1 has 6 O (2 at 1.71, 2 at 1.95 and 2 at 2.39 to 2.40 Å, the nearest two 106° apart) [MoO₆ octahedron, uneven bonds, angles 70 to 106°]. Mo2 has 6 O at 1.69 to 2.31 Å [MoO₆ octahedron, uneven bonds, angles 73 to 101°]. O1 has 2 Mo at 1.89 Å (180° apart) and 2 K at 3.42 Å. O2 has 2 Mo at 1.88 Å (158° apart) and 1 K at 3.30 Å. O3 and O4 have 1 Mo at 1.71 Å and 1 K at 2.63 to 2.78 Å. O5 has 4 Mo (2 at 2.04, 1 at 2.39 and 1 at 2.40 Å, the nearest two 157° apart). O6 has 3 Mo (1 at 1.95, 1 at 2.07 and 1 at 2.31 Å) and 1 K at 2.92 Å. O7 has 1 Mo at 1.69 Å and 2 K at 2.85 and 2.96 Å. The shortest Mo–Mo distance is 3.20 Å and K–Mo 3.80 Å.", "Formation energy: −2.168 eV per atom, from bcc K (space group Im-3m), bcc Mo (space group Im-3m) and O₂ molecules.", "Magnetism: no moments. No lower state came from starting with parallel or opposed spins.", "Band gap (vdW-DF3-opt2): 0.69 eV, indirect, from the zone-boundary point k = (0.5, 0.5, 0) to a point near k = (0.01, 0.49, −0.3). The least direct gap is 0.73 eV, at the zone-boundary point k = (0.5, 0.5, 0). Here k is in the reciprocal axes of the conventional cell."]}, "run_times": {"this_calculation": ["The learned potential PET-MAD, first guess at the structure, which DFT may not use (26 atoms): 11 s on 4 vCPUs (Intel Xeon).", "VASP, vdW-DF3-opt2 single point, 4 runs (26 atoms): from 52 s (18 k-points, light settings) to 2.7 min (72 k-points) on 32 vCPUs, summing to 7.8 min.", "The learned potential PET-OMat, finite-difference Hessian to precondition DFT's relaxation (26 atoms): 14 s on 4 vCPUs (AMD EPYC).", "VASP, vdW-DF3-opt2 relaxation (26 atoms, 30 k-points, 4 steps): 7.3 min on 32 vCPUs (AMD EPYC).", "VASP, vdW-DF3-opt2 single point with band energies (26 atoms, 72 k-points, bands at 171 k-points): 14 min on 32 vCPUs (AMD EPYC).", "Together these used 16 vCPU-hours."]}}